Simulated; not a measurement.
{"formula": "Ti5TaRh4", "space_group": "P4/mmm", "property": "Bader charges", "method": {"name": "r²SCAN, with Bader's analysis of the density", "program": "our DFT code", "known_error": "In our tests on over 100 crystals, our DFT code's and VASP's mean charges of an element differed by 0.01 e in the median, and by about 0.3 e at most, in perchlorates, where our DFT code's match a calculation with all the electrons."}, "notes": ["Sites are numbered by element in the order of the structure's list, and are given only where an element's atoms differ by 0.05 e or more.", "A Bader charge is not an oxidation state: in a salt it's usually smaller, and in an alloy it also counts how the atoms share the space.", "Our own script averages the atoms' charges, and gives any maximum of the density on a bond between two like atoms of a non-metal or metalloid to those atoms.", "Electrons between the atoms, as in an electride, count as an atom's unless the density has a maximum there.", "The values leave out spin–orbit coupling."], "values": {"mean_charges_e": {"Ti": 1.34, "Ta": -0.79, "Rh": -1.47}, "charges_of_unlike_sites_e": {"Ti1": 1.45, "Ti2": 1.47, "Ti3": 1.15}, "mean_basin_volumes_Å3": {"Ti": 10.0, "Ta": 21.8, "Rh": 20.2}}, "structure": {"cell": {"a": 3.128, "c": 15.575}, "sites": [["Ti", "1a", 0, 0, 0], ["Ti", "2g", 0, 0, 0.1931], ["Ti", "2g", 0, 0, 0.3898], ["Ta", "1d", 0.5, 0.5, 0.5], ["Rh", "2h", 0.5, 0.5, 0.0967], ["Rh", "2h", 0.5, 0.5, 0.2878]], "relaxed_in": "r²SCAN", "starting_structure": "a calculated one from the Alexandria database"}, "ground_state": {"method": "r²SCAN", "program": "our DFT code", "energy_above_hull_meV_per_atom": 40, "magnetic_order": "none"}, "run_times": {"this_property": ["Our DFT code, r²SCAN single point with Bader charges (10 atoms, 576 k-points): 33 s on 4 vCPUs (AMD EPYC)."]}}